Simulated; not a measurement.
{"formula": "CdZn4Te4Se", "space_group": "Imm2", "property": "core-level binding energy in X-ray photoemission", "of": {"line": "Se 3d5/2"}, "method": {"name": "HSE06 without the valence electrons' spin–orbit coupling, with a core electron taken out of one atom in a supercell of 40 atoms, and the valence electrons relaxed (ΔSCF)", "program": "dft", "known_error": "In our tests without moments, this calculation in HSE06 put 15 measured lines of elements past Ti too low by 0.4 to 2.8 eV, so only differences between one element's crystals should be set against measurements."}, "notes": ["The hole leaves the supercell charged. The DFT code adds 0.26 eV for its periodic images, with the electrons' permittivity of 7.5 to 7.6 that it gives in r²SCAN.", "Counted from the valence band's top, an energy tells as much of that top as of the atom's charge, and a spectrum that is counted from the Fermi level would lie higher.", "If the valence band's top is mainly of the p states of Te, spin–orbit coupling would raise it, and the energy with it, by tenths of an eV.", "The energies are the calculation's own, with no measured line to set their scale. In the supercell, the DFT code's search for a lower state of the electrons was off. Satellites, vibrations and surfaces are left out.", "The remaining notes are on the crystal's structure and ground state.", "The gap in r²SCAN+rVV10 is typically 20 to 30% too narrow, by our tests.", "With spin–orbit coupling a gap in r²SCAN+rVV10 is usually too narrow, so it needn't be nearer the real one than the gap without."], "structure": {"cell": {"a": 4.304, "b": 21.417, "c": 6.097}, "sites": [["Cd", "2a", 0, 0, 0], ["Zn", "4d", 0, 0.2029, 0.0334], ["Zn", "4d", 0, 0.4032, 0.0313], ["Te", "4d", 0, 0.1029, 0.2845], ["Te", "4d", 0, 0.3027, 0.2844], ["Se", "2b", 0, 0.5, 0.2459]], "relaxed_in": "r²SCAN+rVV10", "starting_structure": "a calculated one, made by putting other elements into a structure from the Materials Project or the Crystallography Open Database and relaxing it with the learned potential PET-OMat"}, "values": {"binding_energy_from_the_valence_band_top_eV": 52.91, "counted_from": "the valence band's top"}, "ground_state": {"method": "r²SCAN+rVV10", "program": "dft", "energy_above_hull_meV_per_atom": 13, "magnetic_order": "none"}, "notes_on_the_results": {"notes": ["The same calculation in plain r²SCAN gives 54.16 eV. Part of that difference is the core's own, and alike in all of the element's crystals."]}, "run_times": {"this_property": ["HSE06 single point (10 atoms, 32 k-points): 40 s on 16 vCPUs (AMD EPYC).", "r²SCAN DFPT permittivity and Born charges with their ground state (10 atoms, 60 k-points, 405-point k-mesh for the density and further k-points of its own for the field's response): 1.7 min on 16 vCPUs (AMD EPYC).", "pydefect, image-charge correction: 2 s on 4 vCPUs (AMD EPYC).", "HSE06 ΔSCF core-level binding energy from a ground state and a spin-polarised core-hole run (40 atoms, 8 k-points): 31 min on 32 vCPUs (Intel Xeon).", "r²SCAN+rVV10 single point (10 atoms, 32 k-points): 11 s on 4 vCPUs (AMD EPYC).", "r²SCAN single point (10 atoms, 32 k-points): 12 s on 4 vCPUs (AMD EPYC).", "r²SCAN ΔSCF core-level binding energy from a ground state and a spin-polarised core-hole run (40 atoms, 8 k-points): 1.7 min on 16 vCPUs (AMD EPYC).", "Together these used 18 vCPU-hours."]}}